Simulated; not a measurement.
{"formula": "Ca4NiO6", "space_group": "R-3c", "property": "surface energy and band edges", "of": {"face": "(1 1 -2 0)", "termination": "2 Ca, with 2 O at 0.14 Å beneath it as cut"}, "method": {"name": "r²SCAN+U (U = 2.4 eV on Ni) on a slab, with HSE06 for the band edges that are marked so", "program": "dft", "known_error": "In our tests on ten faces, ionisation energies were on average 0.4 eV off in HSE06 and 0.8 in r²SCAN, and up to 1.1 and 1.7 too low (MgO), and seven faces' affinities 0.3 and 0.4 eV off on average, and up to 0.9 and 1.2; the surface energy is untested. No slab in those tests had a U."}, "notes": ["The band edges are the crystal's own, and leave out the face's states in the gap.", "The cut breaks 27.5 Ca–O (2.41 to 2.57 Å) bonds per nm², for the two new faces together.", "With a U, the d or f electrons at a face may have several states, and no other was sought.", "The slab is bare and stoichiometric. A learned potential (PET-OMat) chose its cut and starting positions, from which r²SCAN+U relaxed it, with its middle held. A reconstruction may have been missed.", "The remaining notes are on the crystal's structure and ground state.", "In a compound of low-spin Fe, Co or Ni without moments, the gap in r²SCAN+U can be too wide as well as too narrow."], "caution": "Some of these results are doubtful; see the notes after them.", "values": {"surface_energy_J_per_m2": 1.1, "ionisation_energy_eV": 4.5, "electron_affinity_eV": 2.63, "ionisation_energy_hse06_eV": 5.13, "electron_affinity_hse06_eV": 2.1, "gap_at_face_eV": 1.69, "filled_surface_states_above_valence_top_eV": 0.19, "tensile_surface_stress_averaged_over_directions_N_per_m": 0.8, "outer_atoms_move_out_from_slab_middle_A": {"Ca": -0.23}}, "structure": {"cell": {"a": 9.094, "c": 11.077}, "sites": [["Ca", "6a", 0, 0, 0.25], ["Ca", "18e", 0.3715, 0, 0.25], ["Ni", "6b", 0, 0, 0], ["O", "36f", 0.0297, 0.1847, 0.4005]], "relaxed_in": "r²SCAN+U (U = 2.4 eV on Ni)", "starting_structure": "a guess, made by putting other elements into another crystal's structure, and relaxing or resizing it with learned potentials", "slab": {"atoms": 110, "thickness_A": 22.7, "surface_cell": {"a": 6.42, "b": 9.06, "gamma": 90.3}}}, "ground_state": {"method": "r²SCAN+U", "program": "dft", "energy_above_hull_meV_per_atom": 4, "magnetic_order": "none"}, "notes_on_the_results": {"notes": ["The band edges in HSE06 rest on its gap for the crystal, of 3.03 eV. If this gap lies between the filled and the empty d levels of Ni, HSE06 may overstate it, since in pyrite it sets such levels over 1 eV farther apart than GW does (Zhang and Jiang, 2021, Front. Chem. 9, 747972)."]}, "run_times": {"this_property": ["The learned potential PET-OMat, first guess at the structure, which DFT may not use (22 atoms): 10 s on 4 vCPUs (AMD EPYC).", "The learned potential PET-OMat, screening and relaxations of candidate slabs, 4 runs: from 78 s (at most 128 atoms, 1 face) to 6.2 min (at most 128 atoms, 12 faces) on 16 vCPUs (AMD EPYC), summing to 14 min.", "r²SCAN+U relaxation in a fixed cell, 9 runs (cell with vacuum): from 25 s (66 atoms, 6 k-points, 5 steps) to 4.5 min (132 atoms, 16 k-points, 7 steps) on 16 vCPUs (AMD EPYC), summing to 12 min.", "r²SCAN+U single point, 16 runs: from 16 s (66 atoms, 4 k-points, cell with vacuum) to 5.3 min (132 atoms, 36 k-points, cell with vacuum) on 16 vCPUs (AMD EPYC), summing to 24 min.", "r²SCAN+U single point, 4 runs: from 13 s (22 atoms, 4×4×4 k-mesh) to 30 s (44 atoms, 4 k-points, cell with vacuum) on 4 vCPUs (AMD EPYC), summing to 85 s.", "r²SCAN+U single point with band energies, 4 runs (cell with vacuum): from 74 s (66 atoms, 16 k-points, bands at 20 k-points) to 6.2 min (132 atoms, 36 k-points, bands at 14 k-points) on 16 vCPUs (AMD EPYC), summing to 12 min.", "r²SCAN+U single point with band energies (22 atoms, 32 k-points, bands at 1 k-point): 10 s on 4 vCPUs (AMD EPYC).", "HSE06 single point, 5 runs: from 18 s (22 atoms, 32 k-points) to 10 min (88 atoms, 9 k-points, cell with vacuum) on 16 vCPUs (AMD EPYC), summing to 14 min.", "Together these used 20 vCPU-hours.", "These runs were for 5 cuts of its faces together."]}}